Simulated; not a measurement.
{"formula": "CaMnTi(PO4)3", "space_group": "Cc", "property": "refractive index and optical absorption", "method": {"name": "r²SCAN+U by independent particles, moved to HSE06's gap, without excitons, local fields, phonons or spin–orbit coupling", "program": "dft", "known_error": "We have no test on magnets, and in our tests on 54 other crystals with direct gaps over 1.2 eV, it missed the refractive index measured below the gap by 3% on average."}, "notes": ["The onsets share the error of HSE06's gap. In our tests on 44 magnetic insulators of 3d metals, HSE06 missed the measured gap, mostly an edge of absorption, by 0.7 eV on average, and was usually too wide.", "Coordinates of k are in the reciprocal axes of the conventional cell.", "The remaining notes are on the crystal's structure and ground state.", "In our tests on oxides, the gap in r²SCAN with a U missed measured ones by 0.5 eV on average, and was about as often too wide as too narrow.", "r²SCAN+U can choose the wrong magnetic order, or give one to a crystal that really has none.", "With a U, an order of the d orbitals can distort a crystal far more than it really does."], "caution": "Some of these results are doubtful; see the notes after them.", "structure": {"cell": {"a": 14.721, "b": 8.629, "c": 8.736, "beta": 123.98}, "sites": [["Ca", "4a", 0, 0.2443, 0], ["Mn", "4a", 0.1394, 0.2443, 0.4341], ["Ti", "4a", 0.3457, 0.2515, 0.0526], ["P", "4a", 0.0957, 0.3924, 0.7338], ["P", "4a", 0.2445, 0.0448, 0.2479], ["P", "4a", 0.3866, 0.3956, 0.7403], ["O", "4a", 0.0032, 0.3118, 0.7381], ["O", "4a", 0.083, 0.4335, 0.2304], ["O", "4a", 0.0902, 0.3471, 0.5607], ["O", "4a", 0.1673, 0.1537, 0.2646], ["O", "4a", 0.1719, 0.0385, 0.5678], ["O", "4a", 0.2027, 0.3343, 0.9118], ["O", "4a", 0.2834, 0.3355, 0.5692], ["O", "4a", 0.3079, 0.064, 0.917], ["O", "4a", 0.3319, 0.145, 0.2486], ["O", "4a", 0.3928, 0.3554, 0.9187], ["O", "4a", 0.393, 0.4255, 0.2392], ["O", "4a", 0.4836, 0.3268, 0.7438]], "relaxed_in": "r²SCAN+U (U = 1.7 eV on Mn and 1.4 eV on Ti)", "starting_structure": "a calculated one from the Materials Project"}, "values": {"refractive_index_at_long_wavelengths": 1.79, "electronic_permittivity": 3.21, "refractive_index_at_589_nm": 1.86, "refractive_index_at_589_nm_by_polarisation": {"perpendicular to the bc plane": 1.83, "along b": 1.84, "along c": 1.9}, "birefringence_at_long_wavelengths": 0.044, "birefringence_at_589_nm": 0.065, "abbe_number": null, "onset_of_direct_absorption_at_1_per_μm_eV": 2.7, "onset_above_band_gap_eV": 0.15, "onset_of_direct_absorption_at_10_per_μm_eV": 3.22, "direct_absorption_at_589_nm_per_μm": 0, "efficiency_of_an_ideal_solar_cell_0.5_μm_thick_by_direct_absorption_percent": 8.2}, "ground_state": {"method": "r²SCAN+U", "program": "dft", "energy_above_hull_meV_per_atom": 15, "magnetic_order": "ferromagnetic"}, "notes_on_the_results": {"notes": ["Every transition is moved up by 1.58 eV, which makes the least direct gap 2.56 eV, as in HSE06. That is also its band gap.", "The transition across r²SCAN+U's least direct gap, at the zone-boundary point k = (1, 0, 0), is forbidden or nearly so: its Kane energy 2|p|²/m is under 0.01 eV. No transition at that point up to 3.0 eV higher has a mean Kane energy of 1 eV.", "Some polarisation reaches 1 per μm at 2.65 eV, and at 3.17 eV all of them do, a spread of 0.52 eV. The first polarisation lies at 4° from c and the last nearly perpendicular to the bc plane, 82° apart.", "Up to 10 eV, the mean ε₂, smoothed, has peaks of 1.9 at 3.3 eV, 2.7 at 5.6 eV, 2.0 at 6.9 eV and 1.6 at 8.5 eV.", "The mean index rises by 0.0875 from 656 to 486 nm, for an Abbe number of 9.8, which doesn't count, since the crystal absorbs at or near those wavelengths.", "Sunlight (AM1.5G) offers 5.5 mA/cm² above the band gap of 2.56 eV, of which a film 500 nm thick on a mirror, with no reflection at its front, absorbs 4.0. With only the radiative loss of a perfect absorber with that gap, a film's efficiency would be 8.2%. That is as uncertain as the absorption near the edge.", "The shift exceeds the gap that it corrects, so the strength of the absorption near the edge is uncertain. Where that absorption is strong, the index is uncertain too, even at long wavelengths. In a magnet one shift for all transitions is crude, and those within an ion's own shell, which colour many such crystals, are missing.", "The remaining notes are on the crystal's structure and ground state.", "The crystal's relaxation began in space group R3c with 36 atoms in the primitive cell, and didn't keep that symmetry.", "The gap depends on the magnetic order: on the k-points of the final runs in r²SCAN+U, an order with opposed spins at +3.6 meV per Mn has a gap about 0.4 eV wider than the given order's."]}, "run_times": {"this_property": ["HSE06 single point with band energies (36 atoms, 16 k-points, bands at 3 k-points, spin-polarised): 2.1 min on 16 vCPUs (AMD EPYC).", "r²SCAN+U single point with independent-particle optics, 2 runs (36 atoms, 120 k-points, spin-polarised): 2.8 min (1 k-point for the optics, 76 empty bands) and 47 min (132 empty bands) on 16 vCPUs (AMD EPYC).", "Together these used 14 vCPU-hours."]}}